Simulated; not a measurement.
{"formula": "CuScW2O8", "space_group": "P-1", "property": "Seebeck coefficient against doping and temperature", "of": {"carriers": "holes"}, "method": {"name": "Boltzmann equation at a constant relaxation time, on r²SCAN's bands with spin–orbit coupling", "program": "The DFT code and BoltzTraP2 26.3.1", "known_error": "In our only tests with gaps over 1 eV in r²SCAN, on three oxides and TiCoSb, whose gaps reach 2.2 eV, it fell short of all 14 measured coefficients, typically by a third."}, "notes": ["BoltzTraP2 interpolated the bands from 327 k-points that symmetry leaves distinct, and misses further points near the edges by about 1 meV.", "Each mass is that of one parabolic band with as many holes and the same conductivity or Seebeck coefficient. Those are of the holes alone, and count the undoped crystal's own among them.", "The values without an axis are for grains of all orientations side by side. In so low a symmetry the axes are the conductivity's principal ones, which are found anew at each doping and temperature.", "While one sign of carrier conducts, the coefficient depends on how the relaxation time changes with energy, and not on its length. The second set of values has scattering in proportion to the density of states, which in doped crystals missed measurements by more, nearly always falling short, and sometimes had the wrong sign.", "The highest power factor is sought among the dopings of 10¹⁷ to 10²¹ per cm³ that give the coefficient the carriers' own sign, and leave the Fermi level within 0.5 eV of the gap.", "Doping only moves the Fermi level in the static crystal's bands, which is crude at 10²¹ per cm³. Phonon drag and polarons are left out, and whether the crystal can be so doped or so heated isn't calculated.", "The remaining notes are on the crystal's structure and ground state.", "r²SCAN binds monovalent Cu in oxides too weakly against divalent Cu and the metal, by about 0.1 eV for each Cu atom in our test against measurement. So it makes Cu₂O unstable against CuO and Cu, though the real one is stable.", "r²SCAN puts Cu's and Ag's filled d levels too high, so such a compound's gap is typically 0.8 to 1.5 eV too narrow, and can close."], "caution": "Some of these results are doubtful; see the notes after them.", "structure": {"cell": {"a": 4.983, "b": 5.815, "c": 5.874, "alpha": 69.3, "beta": 65.46, "gamma": 89.54}, "sites": [["Cu", "1a", 0, 0, 0], ["Sc", "1e", 0.5, 0.5, 0], ["W", "2i", 0.2581, 0.8197, 0.4863], ["O", "2i", 0.1678, 0.1767, 0.2967], ["O", "2i", 0.2521, 0.6954, 0.251], ["O", "2i", 0.2784, 0.5617, 0.7531], ["O", "2i", 0.343, 0.0324, 0.7026]], "relaxed_in": "r²SCAN", "starting_structure": "a calculated one from the Alexandria database"}, "values": {"net_doping_per_cm3": [1e+18, 1e+19, 1e+20, 1e+21], "seebeck_coefficient_microvolt_per_K": {"300 K": [637, 440, 250, 104], "600 K": [741, 544, 348, 163], "900 K": [-37, 532, 385, 190]}, "seebeck_coefficient_with_scattering_by_density_of_states_microvolt_per_K": {"300 K": [557, 360, 170, 26], "600 K": [662, 465, 269, 90], "900 K": [3, 480, 325, 134]}, "seebeck_coefficient_by_axis_microvolt_per_K": {"best conducting": {"300 K": [642, 445, 256, 110], "600 K": [745, 548, 352, 165], "900 K": [3, 542, 387, 190]}, "second": {"300 K": [639, 442, 252, 101], "600 K": [742, 544, 347, 162], "900 K": [152, 546, 384, 187]}, "third": {"300 K": [614, 417, 224, 79], "600 K": [724, 530, 334, 159], "900 K": [-356, 456, 382, 192]}}, "conductivity_over_relaxation_time_1e18_per_ohm_m_s": {"300 K": [0.0085, 0.084, 0.81, 5.9], "600 K": [0.0053, 0.053, 0.52, 4.3], "900 K": [0.014, 0.039, 0.36, 3.2]}, "conductivity_over_relaxation_time_by_axis_1e18_per_ohm_m_s": {"best conducting": {"300 K": [0.013, 0.13, 1.3, 9.9], "600 K": [0.0086, 0.085, 0.84, 7.2], "900 K": [0.021, 0.063, 0.59, 5.3]}, "second": {"300 K": [0.0084, 0.084, 0.8, 6.0], "600 K": [0.0053, 0.053, 0.52, 4.3], "900 K": [0.011, 0.038, 0.36, 3.2]}, "third": {"300 K": [0.0039, 0.039, 0.36, 1.9], "600 K": [0.0021, 0.02, 0.2, 1.5], "900 K": [0.0092, 0.015, 0.13, 1.2]}}, "undoped_seebeck_coefficient_microvolt_per_K": {"600 K": -350, "900 K": -285}, "undoped_seebeck_coefficient_with_scattering_by_density_of_states_microvolt_per_K": {"600 K": -236, "900 K": -230}, "undoped_seebeck_coefficient_by_axis_microvolt_per_K": {"best conducting": {"600 K": -321, "900 K": -258}, "second": {"600 K": -727, "900 K": -497}, "third": {"600 K": 72, "900 K": -110}}, "undoped_conductivity_over_relaxation_time_1e18_per_ohm_m_s": {"600 K": 0.00029, "900 K": 0.015}, "undoped_conductivity_over_relaxation_time_by_axis_1e18_per_ohm_m_s": {"best conducting": {"600 K": 0.00044, "900 K": 0.022}, "second": {"600 K": 0.00024, "900 K": 0.012}, "third": {"600 K": 0.00018, "900 K": 0.011}}, "undoped_carriers_of_each_sign_per_cm3": {"600 K": 1.8e+16, "900 K": 1.3e+18}, "fermi_level_below_the_valence_band_top_eV": {"300 K": [-0.13, -0.07, 0.0, 0.09], "600 K": [-0.33, -0.21, -0.09, 0.05], "900 K": [-0.51, -0.38, -0.2, -0.01]}, "conductivity_mass_in_electron_masses": {"300 K": [3.3, 3.3, 3.5, 4.7], "600 K": [5.3, 5.3, 5.4, 6.5], "900 K": [7.6, 7.7, 7.8, 8.8]}, "seebeck_mass_in_electron_masses": {"300 K": [3.0, 3.1, 3.1, 3.8], "600 K": [3.4, 3.4, 3.5, 3.5], "900 K": [3.1, 3.1, 3.1, 2.9]}, "highest_power_factor_over_relaxation_time_1e10_W_per_m_K2_s": {"300 K": 6.7, "600 K": 12, "900 K": 12}, "doping_at_that_power_factor_per_cm3": {"300 K": 5e+20, "600 K": 8e+20, "900 K": 1e+21}, "seebeck_coefficient_at_that_power_factor_microvolt_per_K": {"300 K": 137, "600 K": 178, "900 K": 193}, "gap_of_these_bands_eV": 1.08}, "ground_state": {"method": "r²SCAN", "program": "dft", "energy_above_hull_meV_per_atom": 28, "magnetic_order": "none"}, "notes_on_the_results": {"notes": ["The undoped crystal's own electrons and holes change the coefficient by 10 μV/K or more up to 10¹⁹ per cm³ at 900 K, and the second set's often at heavier doping and lower temperature too. Those values, of which some even have their sign reversed, hang on the gap, and on giving electrons and holes the same relaxation time. r²SCAN usually makes a gap too narrow. HSE06 gives these bands a gap of 2.08 eV.", "The bands have a gap of 1.08 eV, against a gap of 1.10 eV without spin–orbit coupling.", "Within 0.3 eV of their top, the valence bands have maxima at the zone-boundary point k = (0.5, 0, 0) (one valley). Here k is in the reciprocal axes of the conventional cell. Valleys with a barrier of under 15 meV between them count as one.", "The undoped values hang on the gap, and the coefficient above all on the assumption that electrons and holes have the same relaxation time. At 600 K they hold only for a perfect crystal, since a real one's defects can outnumber so few carriers. At 600 K the coefficient can be tens of μV/K off, since the sums count no state over 18 kT from the Fermi level. At 300 K the gap is too wide for the sums to give them.", "The remaining notes are on the crystal's structure and ground state.", "Another structure of this formula, one from the Materials Project in space group C2/c, lies 26 meV per atom below the crystal."]}, "run_times": {"this_property": ["r²SCAN+SOC single point with band energies, 2 runs (12 atoms, 64 k-points): 21 s (bands at 170 k-points) and 24 s (bands at 197 k-points) on 16 vCPUs (AMD EPYC).", "BoltzTraP2, band interpolation and Boltzmann transport (12 atoms, 11 bands, 327 irreducible k-points): 6 s on 4 vCPUs (AMD EPYC).", "BoltzTraP2, band interpolation and search for valleys (12 atoms, 11 bands, 327 irreducible k-points): 2 s on 4 vCPUs (AMD EPYC).", "Together these used 13 vCPU-minutes."]}}